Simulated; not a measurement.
{"formula": "AlTi4N3", "space_group": "P6_3/mmc", "property": "relaxed structure and ground state", "method": {"name": "vdW-DF3-opt2", "program": "VASP 6.6.1", "in_general": "The crystal is relaxed with density functional theory in VASP, a plane-wave PAW code, using vdW-DF3-opt2, a nonlocal van der Waals functional, with spin. DFT starts from a learned potential's guess (PET-MAD or PET-OMat) where that lies near the starting structure, and from the starting structure too where the guess goes far. A few collinear magnetic orders are tried wherever a moment survives, and the relaxation keeps the starting symmetry unless such an order lowers it. All this is at 0 K, for perfectly ordered crystals, without zero-point energy, spin–orbit coupling or a Hubbard U. VASP gives the energies, forces and stresses, and our own optimiser moves the atoms and the cell, with the stress corrected for the finite cutoff."}, "values": {"volume_Å3_per_atom": 11.18, "density_g_per_cm3": 4.84, "formation_energy_eV_per_atom": -1.654, "band_gap_eV": 0.0, "magnetic_order": "none"}, "structure": {"cell": {"a": 2.975, "c": 23.335}, "sites": [["Al", "2c", "1/3", "2/3", 0.25], ["Ti", "4e", 0, 0, 0.1542], ["Ti", "4f", "1/3", "2/3", 0.0537], ["N", "2a", 0, 0, 0], ["N", "4f", "1/3", "2/3", 0.6055]], "relaxed_in": "vdW-DF3-opt2", "starting_structure": "a measured one from the Crystallography Open Database", "before_relaxation": {"space_group": "P6_3/mmc", "cell": {"a": 2.991, "c": 23.396}, "sites": [["Al", "2c", "1/3", "2/3", 0.25], ["Ti", "4e", 0, 0, 0.1547], ["Ti", "4f", "1/3", "2/3", 0.0542], ["N", "2a", 0, 0, 0], ["N", "4f", "1/3", "2/3", 0.605]]}}, "measured": ["Measured at an unlisted temperature: a = 2.991 Å and c = 23.396 Å (Rawn et al., Materials Research Bulletin 35, 1785, 2000; COD 1526338). The relaxed volume is 1.3% smaller. In the measured cell, the relaxed fractional coordinates put every atom within 0.02 Å of its measured place."], "notes_on_the_results": {"notes": ["Relaxed AlTi₄N₃: space group P6_3/mmc, 16 atoms in the primitive cell, 11.18 Å³ per atom, 4.84 g/cm³", "Neighbours: Al has 6 Ti at 2.82 Å and 6 Al at 2.98 Å [anticuboctahedron]. Ti1 has 3 N at 2.06 Å, 3 Al at 2.82 Å and 9 Ti (3 at 2.91 and 6 at 2.98 Å). Ti2 has 6 N (3 at 2.10 and 3 at 2.13 Å) and 12 Ti (3 at 2.91, 6 at 2.98 and 3 at 3.04 Å) [TiN₆ octahedron]. N1 has 6 Ti at 2.13 Å. N2 has 6 Ti (3 at 2.06 and 3 at 2.10 Å).", "Formation energy: −1.654 eV per atom, from fcc Al (space group Fm-3m), ω-Ti (space group P6/mmm; vdW-DF3-opt2 puts this form 12 meV per atom lower than hcp Ti) and N₂ molecules.", "Magnetism: no moments. No lower state came from starting with parallel spins.", "Band gap (vdW-DF3-opt2): none, as the valence and conduction bands overlap, by at least 0.35 eV. The density of states at the Fermi level, averaged over about 0.1 eV, is 0.15 per eV per atom."]}, "run_times": {"this_calculation": ["VASP, vdW-DF3-opt2 single point, 4 runs (16 atoms): from 48 s (36 k-points, spin-polarised, light settings) to 2.5 min (242 k-points, light settings) on 32 vCPUs, summing to 7.5 min.", "The learned potential PET-OMat, finite-difference Hessian to precondition DFT's relaxation (16 atoms): 10 s on 4 vCPUs (Intel Xeon).", "VASP, vdW-DF3-opt2 relaxation (16 atoms, 200 k-points, 3 steps): 3.8 min on 32 vCPUs (Intel Xeon).", "VASP, vdW-DF3-opt2 single point with band energies (16 atoms, 338 k-points, bands at 383 k-points): 24 min on 32 vCPUs (Intel Xeon).", "Together these used 19 vCPU-hours."]}}